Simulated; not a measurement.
{"formula": "La2O2(CN2)", "space_group": "P-3m1", "property": "orbital make-up of the electronic states", "method": {"name": "r²SCAN, with Löwdin's projections of the states", "program": "our DFT code", "known_error": "In our tests on 61 crystals, our DFT code and VASP agreed within 0.05 eV on a centre and 1 point on a share nine times in ten, but another choice of orbitals often changes a share by 10 to 60% of itself, and typically moves a centre by 0.1 eV, or by 0.3 for an early metal's d and 0.7 for a metal's p."}, "notes": ["Our DFT code projects the states on free atoms' orbitals, made orthogonal by Löwdin's method, and our own script averages over energy, so counts and shares are approximate.", "A shell's centre is the mean energy of the middle 80% of its filled states, over all its element's atoms, and its marks are the means around their 10% and 90% points. Its count includes its share of the bonds, so a formally empty shell has one too.", "What a shell has below the lowest energy that is counted, as in the 2s bands of N, O and F, is left out, so its count can be short.", "Energies are from the valence-band top, and states are counted down to −12 eV. A shell may have gaps between its marks, so its centre is a mean and needn't be a level. Weight in a distant band can pull a mark far out, and the centre too.", "The shares of the highest filled and the lowest empty state are means over any states that are degenerate with them. Those within 0.3 eV can differ, since a flatter band nearby can outweigh that state.", "The rest of the states lies in shells that aren't named, such as most elements' outer s, or in no orbital, as between the atoms. Most metals' empty p shells aren't projected on, so their neighbours' counts and shares take in part of that weight.", "The d shell of La is wide enough to take in part of the neighbours' states, so its weight in the filled states can be too high.", "The f shell of La is empty in the free atom, so its count is mixed in from other states, and its weight in the filled states depends much on the projection.", "r²SCAN puts the empty f levels of La too low, so their share of the lowest empty states can be too high.", "The remaining notes are on the crystal's structure and ground state.", "The gap in r²SCAN is typically 20 to 30% too narrow, by our tests."], "structure": {"cell": {"a": 3.999, "c": 8.404}, "sites": [["La", "2d", "1/3", "2/3", 0.3173], ["C", "1a", 0, 0, 0], ["O", "2d", "1/3", "2/3", 0.6034], ["N", "2c", 0, 0, 0.1462]], "relaxed_in": "r²SCAN", "starting_structure": "a calculated one, made by putting other elements into a structure from the Materials Project or the Crystallography Open Database and relaxing it with the learned potential PET-OMat"}, "values": {"filled_shells": {"La 5d": {"electrons_per_atom": 1.2, "centre_eV": -2.31, "lower_mark_eV": -4.6, "upper_mark_eV": -0.9}, "La 4f": {"electrons_per_atom": 0.2, "centre_eV": -1.35, "lower_mark_eV": -2.9, "upper_mark_eV": -0.2}, "C 2p": {"electrons_per_atom": 1.9, "centre_eV": -4.3, "lower_mark_eV": -4.6, "upper_mark_eV": -3.8}, "O 2p": {"electrons_per_atom": 4.7, "centre_eV": -1.65, "lower_mark_eV": -2.3, "upper_mark_eV": -0.7}, "N 2p": {"electrons_per_atom": 3.9, "centre_eV": -2.58, "lower_mark_eV": -5.1, "upper_mark_eV": -0.1}}, "shares_within_0.3_eV_of_the_valence_band_top_percent": {"N 2p": 73, "O 2p": 17, "La 5d": 3, "La 4f": 3, "the rest": 3}, "shares_within_0.3_eV_of_the_conduction_band_bottom_percent": {"La 5d": 54, "La 4f": 29, "O 2p": 8, "C 2p": 1, "N 2p": 1, "the rest": 7}, "shares_of_the_highest_filled_state_percent": {"N 2p": 69, "O 2p": 23, "La 4f": 3, "La 5d": 2, "the rest": 3}, "shares_of_the_lowest_empty_state_percent": {"La 5d": 67, "La 4f": 23, "O 2p": 8, "the rest": 3}}, "ground_state": {"method": "r²SCAN", "program": "our DFT code", "energy_above_hull_meV_per_atom": 0, "magnetic_order": "none"}, "run_times": {"this_property": ["Our DFT code, r²SCAN single point with density of states (7 atoms, 147 k-points, 1,792-point k-mesh for the density of states): 7 s on 16 vCPUs (AMD EPYC)."]}}